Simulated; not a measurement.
{"formula": "Ba4SbSe2", "space_group": "I4_1/amd", "property": "Mössbauer parameters", "of": {"nucleus": "121Sb"}, "method": {"name": "r²SCAN+rVV10", "program": "dft", "known_error": "In our tests its isomer shifts missed 16 measured ones by 0.5 mm/s on average, and its quadrupole couplings missed 83 measured ones of various elements, three of them Sb's, by 10% in the median."}, "notes": ["The parameters are for atoms at rest. Velocities are for the γ ray of 37.13 keV. The coupling is eQVzz, for the ground level's tabulated quadrupole moment Q of −543 mb (Stone, IAEA, INDC(NDS)-0833, 2021).", "The hyperfine field rests on the calculated magnetic order, leaves out its orbital and dipolar parts, and isn't given as a value. At Sb in Pd₂MnSb it was 15% too large (Phys. Rev. C 13, OSTI 7362589).", "The isomer shift is against InSb, from the density at the nucleus by a straight line that is fitted to the measured shifts of 16 sites. In our tests that line put InSb itself at +0.47 mm/s, and not at zero. How well it ranks similar crystals hasn't been tested.", "Spin–orbit coupling is left out, which can move the gradients at and beside Sb. In our tests it moved some heavy elements' by next to nothing, and Bi's in Bi₂Se₃ by over half.", "The gradients are those of the magnetic state, whose order, uneven filling of the orbitals or slight distortion can give a site a gradient or an asymmetry that the structure's symmetry forbids."], "caution": "The crystal's structure or ground state is in some doubt; see the notes after the results.", "values": {"sites": {"Sb": {"isomer_shift_mm_per_s": 1.13, "quadrupole_coupling_mm_per_s": -0.95, "Vzz_1e21_V_per_m2": 2.18, "asymmetry": 0, "Vzz_axis": "along c", "contact_hyperfine_field_T": null}}}, "structure": {"origin_choice": 2, "cell": {"a": 10.559, "c": 10.281}, "sites": [["Ba", "16h", 0, 0.0679, 0.1954], ["Sb", "4a", 0, 0.75, 0.125], ["Se", "8d", 0, 0, 0.5]], "relaxed_in": "r²SCAN+rVV10", "starting_structure": "a calculated one from the Alexandria database"}, "ground_state": {"method": "r²SCAN+rVV10", "program": "dft", "energy_above_hull_meV_per_atom": 101, "magnetic_order": "ferromagnetic"}, "notes_on_the_results": {"notes": ["At Sb the calculation gives a contact hyperfine field of −2.3 T, counted as positive along the crystal's net spin moment.", "By Löwdin's projections, Sb's valence shell holds 1.52 s and 4.00 p electrons, of which the p orbital along the axis of Vzz holds 1.34 electrons, and the two across it 1.33 each on average. These counts move charge from anions to cations, so they compare only between sites with like neighbours, and to about 0.03 electron. In our tests an imbalance of under 0.2 electron followed the gradient poorly. In a few test crystals an s electron was worth about −19 mm/s of shift, and a p electron +1.", "The remaining notes are on the crystal's structure and ground state.", "DFT often gives a metal weak moments that the real one lacks, so this one's may not be real."]}, "run_times": {"this_property": ["r²SCAN+rVV10 single point with electric field gradients, 2 runs (14 atoms, spin-polarised): 60 s (192 k-points) and 99 s (7×7×7 k-mesh) on 16 vCPUs (Intel Xeon).", "r²SCAN+rVV10 single point (14 atoms, 192 k-points, spin-polarised): 39 s on 16 vCPUs (AMD EPYC).", "Together these used 53 vCPU-minutes."]}}